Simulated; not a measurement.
{"formula": "K2Ca2Si2O7", "space_group": "P-31m", "property": "spin–orbit splittings at the band edges", "method": {"name": "r²SCAN with spin–orbit coupling", "program": "dft", "known_error": "In our tests on 11 semiconductors with no atom heavier than tellurium, r²SCAN's split-off energies were typically 5% under the measured ones (in Carrier and Wei, arXiv:cond-mat/0403409), while its gaps are usually too narrow, and its spin splittings have had only one test against measurement (Sakano et al., arXiv:1205.3005)."}, "notes": ["The bands, and so the gap, were made self-consistent with spin–orbit coupling, with no atom moved.", "The crystal has an inversion, which with time reversal keeps every level twofold, so no band's spins are split.", "The remaining notes are on the crystal's structure and ground state.", "The gap in r²SCAN is typically 20 to 30% too narrow, by our tests."], "structure": {"cell": {"a": 5.41, "c": 6.893}, "sites": [["K", "2c", "1/3", "2/3", 0], ["Ca", "2d", "1/3", "2/3", 0.5], ["Si", "2e", 0, 0, 0.2426], ["O", "1a", 0, 0, 0], ["O", "6k", 0.2915, 0, 0.3027]], "relaxed_in": "r²SCAN", "starting_structure": "a calculated one, made by putting other elements into a structure from the Materials Project or the Crystallography Open Database and relaxing it with the learned potential PET-OMat"}, "values": {"r²SCAN_gap_without_the_coupling_eV": 5.62, "r²SCAN_gap_with_the_coupling_eV": 5.62, "valence_top_at": "A", "conduction_bottom_at": "Γ", "valence_spin_splitting_meV": 0, "valence_spin_splitting_coefficient_α_eV_Å": 0, "conduction_spin_splitting_meV": 0, "conduction_spin_splitting_coefficient_α_eV_Å": 0}, "ground_state": {"method": "r²SCAN", "program": "dft", "energy_above_hull_meV_per_atom": 11, "magnetic_order": "none"}, "notes_on_the_results": {"notes": ["Without the coupling, neither edge is a threefold level that lies clear of the other bands, so no split-off energy is given."]}, "run_times": {"this_property": ["r²SCAN+SOC single point with band energies (13 atoms, 81 k-points, with a search for the band edges over many further k-points): 8 s on 16 vCPUs (AMD EPYC)."]}}